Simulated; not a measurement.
{"formula": "CsHg2", "space_group": "Imma", "property": "optical response and colour of a metal", "method": {"name": "r²SCAN", "program": "our DFT code", "known_error": "In our tests on 21 metals, its reflectance near 633 nm missed the measured one by 4 percentage points in the median, but by 19 to 28 in copper, TiN and AuAl₂, and in an earlier test by 38 in VN."}, "notes": ["The spectrum is that of independent particles, without local fields or spin–orbit coupling. The free electrons' damping isn't calculated, but taken as 0.1 eV. The transitions between bands are smeared by 0.1 eV, and their lifetimes, which would smooth peaks and dips, are left out.", "A reflectance is a flat surface's at normal incidence, and the colour is that of its mirror reflection in daylight. They and ε are means over polarisations. The film is free-standing and has that mean ε, and the sunlight is AM1.5G. The sphere is far smaller than the wavelength, and a value for a range is a mean over photon energy. The dip is the lowest clear local minimum from 390 to 750 nm, and its place is only rough.", "The lowest plasmon is taken as the first energy at which ε₁ rises through zero with an ε₂ under 2, or under 5 if that zero is sharp. The strongest peak of energy loss can lie far higher."], "structure": {"cell": {"a": 5.642, "b": 8.744, "c": 9.32}, "sites": [["Cs", "4e", 0, 0.25, 0.0572], ["Hg", "8h", 0, 0.0716, 0.6686]], "relaxed_in": "r²SCAN", "starting_structure": "a calculated one from the Materials Project"}, "values": {"unscreened_plasma_energy_of_free_electrons_eV": 2.76, "least_unscreened_plasma_energy_over_polarisations_eV": 2.49, "polarisation_of_plasmon_and_onset": "along a", "lowest_plasmon_eV": 6.22, "interband_onset_eV": null, "reflectance_percent": {"450 nm": 34, "550 nm": 21, "633 nm": 18, "650 nm": 18}, "permittivity_at_633_nm": {"ε1": 3.5, "ε2": 3.4}, "dip_in_reflectance": {"wavelength_nm": 630, "reflectance_percent": 18}, "interband_ε2": {"0.5 eV": 21, "0.75 eV": 14, "1 eV": 11, "1.25 eV": 7.7, "1.5 eV": 4.3, "2 eV": 3.3, "3 eV": 11, "5 eV": 2.9}, "colour_CIELAB": {"L*": 53, "a*": 2, "b*": -18, "C*": 18}, "sunlight_absorbed_by_an_opaque_piece_percent": 62, "daylight_through_a_10_nm_film_percent": 64, "width_of_hyperbolic_range_eV": 0.0, "absorption_of_a_small_sphere_in_water_um2_per_um3": {"400 to 700 nm": 12, "700 to 1350 nm": 18}, "mean_interband_ε2_from_800_to_2500_nm": 11}, "ground_state": {"method": "r²SCAN", "program": "our DFT code", "energy_above_hull_meV_per_atom": 0, "magnetic_order": "none"}, "notes_on_the_results": {"notes": ["The free electrons' plasma energy is 2.76 eV (3.0 along a, 2.7 along b and 2.5 along c). The plasmon is given for light polarised along a, where the crystal conducts best. That polarisation's ε₁ first rises through zero at 1.75 eV, but with an ε₂ of 4.2 that is too damped to count as a plasmon. With such a loss a zero counts only if its width is under a fifth of its energy, and this one's width is 0.52 eV. The lowest zero that is sharp, or has little loss, is the plasmon at 6.22 eV. By axis, the lowest plasmons are: 6.22 eV (a zero at 1.75 eV is too damped) along a, 6.56 eV (a zero at 1.76 eV is too damped) along b and 5.72 eV (a zero at 1.38 eV is too damped) along c.", "Up to 8 eV, the mean ε₂ of the transitions between bands has a local peak of 11 at 3.0 eV. For light polarised along a, the ε₂ of the transitions between bands is already over 1 at 0.3 eV, the lowest energy that is looked at, so no onset is given. A clear window, in which it stays under 1 just above the plasmon, is looked for only where the plasmon lies under 5 eV.", "At 633 nm, by axis, ε is 2.8 + 3.9i along a, 1.7 + 1.8i along b and 6.1 + 4.5i along c. Depending on the polarisation, it reflects 20% along a, 9% along b and 24% along c, a contrast of 15 points.", "Between 0.5 and 5 eV, a small sphere of it in water absorbs with its most prominent peak at 4.54 eV, where its cross-section for each volume is 131 μm² per μm³ and ε is −2.5 + 2.5i for the polarisation that absorbs most. The sphere's plasmon needs ε₁ near −3.5 and a small ε₂.", "From 3.06 eV to 4.27 eV, ε₁ is negative for one polarisation and positive for another, and that is the widest of several such stretches. But to count as hyperbolic it has to be larger in size than ε₂ in both, and no such range is 0.05 eV wide. Within that stretch it comes nearest at 3.44 eV, where ε is −3.8 + 8.1i along a, 5.2 + 7.6i along b and 0.82 + 10i along c.", "The remaining notes are on the crystal's structure and ground state.", "An estimate puts this formula's other structure higher. It rests on a stored DFT result in VASP's r²SCAN, shifted by a fit to the scale of our DFT code's r²SCAN. Only the shift depends on a structure that a learned potential relaxed."]}, "run_times": {"this_property": ["Our DFT code, r²SCAN single point with independent-particle optics (6 atoms, 288 k-points, 61 empty bands): 17 min on 4 vCPUs (AMD EPYC)."]}}